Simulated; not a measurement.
{"material": "amorphous B₀.₇Nb₀.₃O₁.₈ on 4H-SiC", "family": "amorphous insulators on GaN and silicon carbide", "design": {"channel": "4H-SiC", "host": "B", "guest": "Nb", "share": 0.3, "nitrogen": 0}, "what": "one cell of amorphous B₀.₇Nb₀.₃O₁.₈", "formula": "Nb12B28O72", "method": "Quenched from the melt with the learned potential PET-MAD, which also gave the vibrations, and relaxed with its cell in r²SCAN (our DFT code). The gap with vibrations is from one snapshot, so its difference from the gap at rest is noisy. A gap is at Γ. It passes over one filled level for every 20 anions, and up to as many empty ones that are spread over fewer than ten atoms. The optical permittivity is from r²SCAN in VASP.", "check_against_measurements": {"summary": "Barriers for holes were compared with 18 photoemission values from three groups, mostly of simple oxides on GaN. A change of insulator within one group's values was 0.63 eV off, against 1.03 eV for predicting no change, but among the metal oxides alone it was hardly better than predicting no change. Barriers for electrons failed the same check (1.6 eV off, no better than no change), and oxynitrides, the interface's own dipole and the other properties are unchecked.", "properties": {"barrier for holes": {"bar": "missed, with an error in a change of 0.63 eV, where 0.5 was allowed and predicting no change gives 1.03", "least_change_taken_as_resolved": "0.65 eV"}}, "failed": {"barrier for electrons": "an error in a change of 1.63 eV, against a bar of 0.50 and 1.60 for predicting no change"}}, "known_limit": "Against 12 measured cases on GaN and SiC, ten of this method's conduction edges were within about 0.8 eV, as often high as low. MgO's was about 3 eV too low, and that of an oxide of Al and Ti 1.5 eV too high. So a change in the barrier for electrons between insulators was no better than predicting none.", "caveats": ["By our own rule, a cell is partly crystallised if its cations' strongest Bragg peak is over half a perfect crystal's. Glassy ones have 0.15 to 0.4 of it, and some lie between.", "The hybrid's gaps of these glasses can miss those of real films by about 2 eV either way. Silica's is 9.9 eV against a measured 8.9 (Afanas'ev and Stesmans, 2000), and MgO's barriers on GaN are 2.3 eV for holes and 0.1 for electrons, against a measured 1.2 and 2.8 (Supardan and colleagues, 2019)."], "quench_ps": 14.4, "partly_crystallised": false, "density_g_cm3": 2.303, "optical_permittivity_zz": 2.5, "gap_ev": {"r2scan": 4.15, "hse06": 5.248, "dielectric_dependent_pbe0": 7.46, "dielectric_dependent_pbe0_with_vibrations": 6.898}, "cations": {"B": {"anions_around": 2.964, "median_bond_angstrom": 1.369}, "Nb": {"anions_around": 5.333, "median_bond_angstrom": 1.939}}, "largest_force_left_ev_angstrom": 0.052, "structure_from_learned_potential": {"lattice_angstrom": [[12.243, 0.0, 0.0], [0.0, 12.243, 0.0], [0.0, 0.0, 12.243]], "sites_fractional": [["O", 0.2092, 0.0481, 0.7939], ["O", 0.6622, 0.9182, 0.422], ["O", 0.1439, 0.3885, 0.5459], ["B", 0.6749, 0.4408, 0.3717], ["B", 0.0633, 0.0604, 0.4416], ["O", 0.2269, 0.5366, 0.001], ["O", 0.9561, 0.1496, 0.1587], ["B", 0.6192, 0.723, 0.6954], ["B", 0.6035, 0.6408, 0.0013], ["O", 0.1271, 0.3747, 0.988], ["B", 0.7417, 0.2321, 0.9068], ["O", 0.3644, 0.6549, 0.7114], ["O", 0.8873, 0.3203, 0.2072], ["B", 0.58, 0.1548, 0.8044], ["B", 0.5689, 0.0158, 0.9467], ["B", 0.0172, 0.4887, 0.7915], ["Nb", 0.1272, 0.9734, 0.6786], ["O", 0.6375, 0.646, 0.291], ["B", 0.6125, 0.681, 0.1878], ["O", 0.0951, 0.5249, 0.8634], ["O", 0.5264, 0.0825, 0.866], ["O", 0.7395, 0.5168, 0.4262], ["Nb", 0.489, 0.5937, 0.3757], ["B", 0.3187, 0.9077, 0.0332], ["O", 0.5976, 0.7629, 0.5968], ["O", 0.3031, 0.9388, 0.9235], ["O", 0.3065, 0.4371, 0.6426], ["B", 0.8695, 0.2132, 0.1904], ["O", 0.1569, 0.0544, 0.9802], ["O", 0.4139, 0.8611, 0.0622], ["O", 0.9188, 0.4588, 0.83], ["O", 0.3284, 0.5813, 0.3677], ["O", 0.9685, 0.3347, 0.5978], ["O", 0.4508, 0.5635, 0.2138], ["O", 0.2381, 0.9302, 0.1065], ["Nb", 0.5436, 0.8699, 0.4921], ["B", 0.8311, 0.3916, 0.8146], ["O", 0.0288, 0.116, 0.6899], ["O", 0.8696, 0.9944, 0.0776], ["O", 0.1052, 0.0773, 0.3392], ["O", 0.8148, 0.3162, 0.8959], ["B", 0.0542, 0.4059, 0.6095], ["O", 0.5133, 0.7095, 0.9913], ["O", 0.7965, 0.7461, 0.4376], ["O", 0.1751, 0.1804, 0.1884], ["O", 0.0546, 0.9854, 0.1286], ["Nb", 0.2192, 0.2984, 0.0941], ["B", 0.2783, 0.2321, 0.4266], ["O", 0.7665, 0.1666, 0.2031], ["O", 0.7916, 0.1782, 0.6566], ["Nb", 0.9325, 0.1849, 0.6041], ["O", 0.7673, 0.3991, 0.7232], ["O", 0.5415, 0.768, 0.1733], ["O", 0.2641, 0.713, 0.9179], ["O", 0.7047, 0.942, 0.209], ["B", 0.4874, 0.78, 0.0766], ["B", 0.5778, 0.8506, 0.831], ["O", 0.5488, 0.9741, 0.622], ["B", 0.1538, 0.1672, 0.2971], ["O", 0.2692, 0.4102, 0.1912], ["O", 0.5663, 0.1573, 0.6918], ["Nb", 0.7891, 0.8656, 0.3255], ["O", 0.654, 0.7883, 0.7807], ["O", 0.332, 0.1358, 0.4043], ["O", 0.0503, 0.4868, 0.6846], ["O", 0.3303, 0.2539, 0.024], ["O", 0.9683, 0.1176, 0.4708], ["O", 0.4692, 0.8418, 0.8014], ["O", 0.4294, 0.9705, 0.4417], ["O", 0.4897, 0.7476, 0.4103], ["B", 0.5134, 0.0762, 0.6258], ["B", 0.2535, 0.3787, 0.5627], ["B", 0.5757, 0.5699, 0.8233], ["Nb", 0.3006, 0.5586, 0.2169], ["O", 0.5636, 0.4567, 0.3767], ["O", 0.9771, 0.6158, 0.3885], ["B", 0.8191, 0.4016, 0.2467], ["Nb", 0.4426, 0.5053, 0.6662], ["O", 0.5371, 0.3841, 0.6551], ["B", 0.2232, 0.0174, 0.8979], ["O", 0.6406, 0.5876, 0.9113], ["B", 0.9599, 0.0432, 0.1214], ["O", 0.6509, 0.2361, 0.8347], ["O", 0.5803, 0.0473, 0.0512], ["O", 0.2468, 0.857, 0.6958], ["B", 0.2588, 0.6451, 0.0058], ["Nb", 0.7276, 0.0527, 0.1091], ["O", 0.4714, 0.5675, 0.5329], ["B", 0.1466, 0.4771, 0.9481], ["O", 0.3131, 0.3055, 0.5034], ["O", 0.4324, 0.1205, 0.565], ["O", 0.8526, 0.5062, 0.2402], ["O", 0.5993, 0.613, 0.719], ["O", 0.4837, 0.5103, 0.824], ["O", 0.6089, 0.916, 0.9158], ["O", 0.9056, 0.9412, 0.3434], ["Nb", 0.3317, 0.7748, 0.7891], ["O", 0.8242, 0.7393, 0.2341], ["O", 0.7208, 0.3739, 0.2942], ["O", 0.137, 0.5942, 0.2618], ["B", 0.3977, 0.073, 0.4691], ["B", 0.0565, 0.6046, 0.3241], ["B", 0.1495, 0.9923, 0.0751], ["O", 0.1868, 0.2512, 0.3668], ["O", 0.0252, 0.8916, 0.7247], ["O", 0.1164, 0.0008, 0.5197], ["Nb", 0.6719, 0.3, 0.6468], ["O", 0.6942, 0.3123, 0.5093], ["O", 0.2878, 0.6757, 0.1091], ["O", 0.7541, 0.1512, 0.9767], ["O", 0.6549, 0.6284, 0.0984], ["Nb", 0.8135, 0.6271, 0.3429]]}, "structure_after_r2scan": {"lattice_angstrom": [[12.291, 0.519, -0.187], [0.519, 12.046, 0.182], [-0.187, 0.182, 12.544]], "sites_fractional": [["O", 0.1787, 0.0534, 0.7918], ["O", 0.6651, 0.928, 0.431], ["O", 0.14, 0.3639, 0.5815], ["B", 0.7056, 0.4549, 0.3857], ["B", 0.0389, 0.076, 0.44], ["O", 0.2237, 0.5406, 0.0174], ["O", 0.9484, 0.1442, 0.1459], ["B", 0.6156, 0.7119, 0.7016], ["B", 0.6019, 0.622, 0.9961], ["O", 0.147, 0.3703, 0.0122], ["B", 0.7426, 0.2237, 0.8986], ["O", 0.3604, 0.655, 0.7148], ["O", 0.8904, 0.3208, 0.1994], ["B", 0.5871, 0.1564, 0.7908], ["B", 0.5662, 0.0157, 0.9349], ["B", 0.014, 0.4697, 0.8278], ["Nb", 0.1014, 0.9863, 0.6729], ["O", 0.6548, 0.638, 0.2792], ["B", 0.622, 0.6691, 0.1766], ["O", 0.0671, 0.5244, 0.9058], ["O", 0.5333, 0.0865, 0.8486], ["O", 0.7696, 0.5306, 0.4294], ["Nb", 0.5019, 0.6002, 0.3742], ["B", 0.3131, 0.9061, 0.0228], ["O", 0.6071, 0.7539, 0.6012], ["O", 0.2851, 0.9345, 0.9153], ["O", 0.3071, 0.4419, 0.6304], ["B", 0.8642, 0.2183, 0.1739], ["O", 0.1314, 0.0475, 0.9743], ["O", 0.4147, 0.862, 0.0473], ["O", 0.9073, 0.455, 0.8361], ["O", 0.3414, 0.5919, 0.3548], ["O", 0.9563, 0.3609, 0.6204], ["O", 0.4731, 0.5551, 0.2194], ["O", 0.2373, 0.9263, 0.0978], ["Nb", 0.5567, 0.869, 0.4975], ["B", 0.8233, 0.3904, 0.8248], ["O", 0.0188, 0.1396, 0.6649], ["O", 0.8598, 0.9826, 0.097], ["O", 0.0838, 0.0907, 0.3417], ["O", 0.8138, 0.3053, 0.8976], ["B", 0.0577, 0.3889, 0.65], ["O", 0.5108, 0.6986, 0.9846], ["O", 0.8084, 0.7533, 0.4285], ["O", 0.1707, 0.1794, 0.1991], ["O", 0.0508, 0.9725, 0.1263], ["Nb", 0.2413, 0.2862, 0.1159], ["B", 0.2636, 0.2353, 0.4283], ["O", 0.7572, 0.1896, 0.1743], ["O", 0.7962, 0.1805, 0.6802], ["Nb", 0.908, 0.2181, 0.5908], ["O", 0.7489, 0.4099, 0.7406], ["O", 0.5473, 0.7607, 0.159], ["O", 0.2633, 0.707, 0.9164], ["O", 0.6869, 0.9765, 0.2229], ["B", 0.4886, 0.7738, 0.0649], ["B", 0.5634, 0.844, 0.8295], ["O", 0.5612, 0.9741, 0.6222], ["B", 0.1391, 0.1735, 0.3027], ["O", 0.3104, 0.3973, 0.1948], ["O", 0.5784, 0.1609, 0.6804], ["Nb", 0.786, 0.8834, 0.3257], ["O", 0.642, 0.7755, 0.7861], ["O", 0.3182, 0.133, 0.4116], ["O", 0.0778, 0.4374, 0.7444], ["O", 0.3375, 0.2108, 0.0469], ["O", 0.9465, 0.1453, 0.4632], ["O", 0.4561, 0.8427, 0.7943], ["O", 0.4281, 0.9654, 0.4534], ["O", 0.5147, 0.7506, 0.4031], ["B", 0.5333, 0.0827, 0.6122], ["B", 0.2485, 0.3731, 0.5703], ["B", 0.5712, 0.5486, 0.8199], ["Nb", 0.3227, 0.5523, 0.212], ["O", 0.5941, 0.4678, 0.4015], ["O", 0.9931, 0.6356, 0.3539], ["B", 0.8332, 0.4051, 0.2511], ["Nb", 0.436, 0.5118, 0.6549], ["O", 0.5404, 0.387, 0.63], ["B", 0.1968, 0.0158, 0.892], ["O", 0.6317, 0.5603, 0.9113], ["B", 0.9522, 0.0337, 0.1228], ["O", 0.6518, 0.2379, 0.8242], ["O", 0.578, 0.0507, 0.0351], ["O", 0.226, 0.8578, 0.7021], ["B", 0.2636, 0.6442, 0.0078], ["Nb", 0.7194, 0.0613, 0.1049], ["O", 0.462, 0.5798, 0.527], ["B", 0.1444, 0.4783, 0.9757], ["O", 0.3024, 0.3094, 0.4974], ["O", 0.4632, 0.1342, 0.537], ["O", 0.8663, 0.5089, 0.2422], ["O", 0.5911, 0.6035, 0.7217], ["O", 0.4874, 0.4856, 0.8094], ["O", 0.5925, 0.907, 0.9126], ["O", 0.9001, 0.9544, 0.3424], ["Nb", 0.322, 0.7773, 0.792], ["O", 0.8127, 0.7616, 0.2283], ["O", 0.7465, 0.381, 0.3127], ["O", 0.1533, 0.5794, 0.242], ["B", 0.4037, 0.076, 0.4665], ["B", 0.0727, 0.6068, 0.2976], ["B", 0.1393, 0.985, 0.0689], ["O", 0.1697, 0.2583, 0.3694], ["O", 0.9994, 0.9133, 0.7179], ["O", 0.0895, 0.0056, 0.5168], ["Nb", 0.6803, 0.309, 0.653], ["O", 0.7531, 0.3188, 0.5319], ["O", 0.3094, 0.6729, 0.1031], ["O", 0.7543, 0.135, 0.9629], ["O", 0.6595, 0.6098, 0.0907], ["Nb", 0.8228, 0.6383, 0.3303]]}, "run_times": ["r²SCAN and HSE06 on the channel's crystal in our DFT code (8 atoms): 8 s on 16 vCPUs (Intel Xeon).", "melt, quench and vibrations of the glass with PET-MAD, 6 runs (112 atoms): 1,916 to 3,108 s each on 4 vCPUs (AMD EPYC).", "r²SCAN relaxation of the glass in our DFT code, 6 runs (112 atoms): 292 to 1,281 s each on 16 vCPUs (AMD EPYC, Intel Xeon).", "levels of the glass in our DFT code, once with HSE06 and twice with dielectric-dependent PBE0, 6 runs (112 atoms): 316 to 474 s each on 16 vCPUs (AMD EPYC, Intel Xeon).", "melt and quench of the insulator on the channel with PET-MAD, 10 runs (292 atoms): 987 to 1,894 s each on 16 vCPUs (AMD EPYC, Intel Xeon).", "r²SCAN relaxation of the stack in our DFT code, 10 runs (388 atoms): 258 to 511 s each on 16 vCPUs (AMD EPYC, Intel Xeon)."]}